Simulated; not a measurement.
{"formula": "CaLa2Cu2Al7", "space_group": "R-3m", "property": "relaxed structure and formation energy", "method": {"name": "r²SCAN", "program": "dft", "known_error": "On alloys and other crystals with few anions or none in our tests, it missed measured formation enthalpies by 0.05 eV per atom and volumes by 1.5% on average. Its competing phases and elements may have used any of our builds. Put on one zero, their energies agreed within 0.13 meV per atom in nine of ten, but about one magnetic run in fifty ended in another state."}, "notes": ["A learned potential took the relaxation's first steps, and DFT finished it. No distortion of lower symmetry was looked for, except any that an order of spins or orbitals brings, so the crystal may be unstable against one.", "The hull is built from a list of measured and predicted phases of these elements, in the same method. Most of those were relaxed by a learned potential and then loosely by DFT, which in a few left the potential's cell as it was.", "In our tests the cohesive energies of 22 transition metals missed by 0.4 eV per atom on average, and a compound carries its elements' errors in proportion.", "The states at the Fermi level are averaged over about 0.1 eV.", "A label such as Al1 counts that element's sites, in the structure's order.", "The formation energy is relative to fcc Ca, double hcp La, fcc Cu and fcc Al.", "Our list of phases has no other structure of this formula, so none was compared."], "structure": {"cell": {"a": 5.618, "c": 25.997}, "sites": [["Ca", "3a", 0, 0, 0], ["La", "6c", 0, 0, 0.1432], ["Cu", "6c", 0, 0, 0.3354], ["Al", "3b", 0, 0, 0.5], ["Al", "18h", 0.1642, 0.8358, 0.2579]], "relaxed_in": "r²SCAN", "before_relaxation": {"source": "a calculated one from the Open Quantum Materials Database", "space_group": "R-3m", "cell": {"a": 5.628, "c": 26.031}, "sites": [["Ca", "3a", 0, 0, 0], ["La", "6c", 0, 0, 0.1428], ["Cu", "6c", 0, 0, 0.3353], ["Al", "3b", 0, 0, 0.5], ["Al", "18h", 0.1641, 0.8359, 0.2568]]}}, "values": {"formation_energy_eV_per_atom": -0.444, "energy_above_hull_meV_per_atom": 32, "cohesive_energy_eV_per_atom": 4.02, "band_gap_eV": 0.0, "states_at_fermi_level_per_eV_per_atom": 0.4, "unenhanced_sommerfeld_coefficient_mJ_per_K2_per_mol_of_atoms": 0.95, "density_g_per_cm3": 4.44, "volume_Å3_per_atom": 19.74, "magnetic_order": "none", "dimensions_of_bonding": 3, "is_polar": false, "nearest_neighbours_Å": {"Cu–Al": 2.52, "Al–Al": 2.77, "Ca–Cu": 3.24, "La–Al": 3.3}, "neighbours": {"Ca": "6 Cu at 3.24 Å, 12 Al at 3.43 Å and 2 La at 3.72 Å", "La": "12 Al (3 at 3.30, 6 at 3.32 and 3 at 3.38 Å), 3 La at 3.46 Å and 1 Ca at 3.72 Å", "Cu": "6 Al (3 at 2.52 and 3 at 2.57 Å), 3 Ca at 3.24 Å and 3 Cu at 3.25 Å", "Al1": "6 Al at 2.89 Å and 6 La at 3.30 Å [icosahedron]", "Al2": "2 Cu at 2.52 and 2.57 Å, 5 Al (2 at 2.77, 2 at 2.85 and 1 at 2.89 Å), 3 La (2 at 3.32 and 1 at 3.38 Å) and 2 Ca at 3.43 Å"}, "lowest_mixture_of_other_formulas": [{"formula": "LaCuAl3", "space_group": "I4mm", "share_of_atoms": 0.833, "formation_energy_eV_per_atom": -0.513, "structure_is_from": "the Materials Project"}, {"formula": "Ca4Al5", "space_group": "P6_3/mmc", "share_of_atoms": 0.134, "formation_energy_eV_per_atom": -0.315, "structure_is_by_analogy": true}, {"formula": "Ca8Al3", "space_group": "P-1", "share_of_atoms": 0.033, "formation_energy_eV_per_atom": -0.185, "structure_is_from": "the Materials Project"}], "energy_above_that_mixture_meV_per_atom": 32}, "notes_on_the_results": {"notes": ["No lower state came from starting with parallel or opposed spins."]}, "run_times": {"relaxation_and_ground_state": ["The learned potential PET-MAD, first guess at the structure, which DFT may not use (12 atoms): 14 s on 4 vCPUs (AMD EPYC).", "r²SCAN single point, 8 runs (12 atoms): from 9 s (200 k-points, light settings) to 24 s (196 k-points, spin-polarised, light settings) on 4 vCPUs (AMD EPYC), summing to 1.9 min.", "r²SCAN single point, 4 runs (24 atoms, spin-polarised, light settings): from 9 s (98 k-points) to 22 s (100 k-points) on 16 vCPUs (AMD EPYC), summing to 57 s.", "r²SCAN relaxation, 2 runs (12 atoms): 8 s (196 k-points, 5 steps) and 11 s (392 k-points, 4 steps) on 16 vCPUs (AMD EPYC).", "r²SCAN single point with band energies (12 atoms, 196 k-points, bands at 98 k-points): 11 s on 16 vCPUs (AMD EPYC).", "Together these used 32 vCPU-minutes."]}}